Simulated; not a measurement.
{"formula": "BaFeSi4O10", "space_group": "P4/ncc", "property": "the elastic constants, and the bulk, shear and Young's moduli, in HSE06+D3", "method": {"name": "small strains in HSE06, starting from the crystal as relaxed in HSE06+D3", "program": "dft", "run_in": "HSE06+D3", "as_run": ["The DFT code strained the relaxed crystal in HSE06+D3. Its stresses aren't corrected for its coarse k-mesh, since we make no such correction for a magnetic insulator."], "in_general": "The crystal is relaxed in HSE06, with D3 dispersion if its ground state is in HSE06+D3 or has layers, chains or molecules, and strained slightly along each independent direction, in its magnetic order. Each cell's atoms are relaxed on a coarse k-mesh, and r²SCAN's change of stress on a fine one corrects for that, except in magnetic, correlated or nearly gapless insulators. The moduli are Hill's means at 0 K. The DFT code relaxes the crystal and each strained cell's atoms, and gives the stresses. Our own scripts combine them and fit the constants."}, "notes": ["The DFT code strained the relaxed crystal in HSE06+D3. Its stresses aren't corrected for its coarse k-mesh, since we make no such correction for a magnetic insulator."], "caution": "Some of these results are doubtful; see the notes after them.", "structure": {"origin_choice": 2, "cell": {"a": 7.51, "c": 16.019}, "sites": [["Ba", "4b", 0.75, 0.25, 0], ["Fe", "4c", 0.25, 0.25, 0.0909], ["Si", "16g", 0.0164, 0.067, 0.3462], ["O", "8f", 0.5299, 0.4701, 0.25], ["O", "16g", 0.0029, 0.2196, 0.8639], ["O", "16g", 0.0231, 0.1154, 0.0893]], "relaxed_in": "HSE06+D3", "starting_structure": "a measured one from the Crystallography Open Database"}, "values": {"bulk_modulus_in_HSE06+D3_in_GPa": null, "shear_modulus_in_HSE06+D3_in_GPa": null, "Young's_modulus_in_HSE06+D3_in_GPa": null}, "notes_on_the_results": {"notes": ["Stiffness: a strain of about 1% moves atoms by up to 0.16 Å, too far for the stresses to be taken as linear in it, so there are no reliable elastic constants. The crystal is very soft along that motion, or unstable. Atoms of the site O1 move furthest, one of them roughly along [110], under the strain ε₃ = −1%, ε₆ = +1.5% (x along a and y in the plane of a and b).", "A linear fit to the stresses all the same gives, in GPa, C₁₁ = 162, C₁₂ = 102, C₁₃ = 49.5, C₃₃ = 87.4, C₄₄ = 20.8, C₆₆ = 47.2 (atoms relaxed under strains of about 1%, x along a and y in the plane of a and b). Hill's mean of those gives a bulk modulus of 82.9 GPa and a shear modulus of 29.7 GPa. These numbers may be far off, and don't count as results."], "on_the_method": {"caveats": ["D3's coefficients change steeply with this crystal's size, which may have given it a false cell, energy, modulus or magnetic order."]}}, "run_times": {"this_calculation": ["HSE06+D3 relaxation in a fixed cell for the elastic constants (64 atoms, 4 k-points, spin-polarised, 2 steps): 99 s on 16 vCPUs (AMD EPYC).", "HSE06+D3 relaxation in a fixed cell for the elastic constants, 4 runs (64 atoms, 4 k-points, spin-polarised): from 75 s (8 steps) to 4.0 min (15 steps) on 32 vCPUs, summing to 9.1 min.", "Together these used 5.3 vCPU-hours."]}}